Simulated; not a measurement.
{"formula": "ScAgSn", "space_group": "P-62m", "property": "relaxed structure and formation energy", "method": {"name": "r²SCAN", "program": "dft", "known_error": "On alloys and other crystals with few anions or none in our tests, it missed measured formation enthalpies by 0.05 eV per atom and volumes by 1.5% on average. Its competing phases and elements may have used one too. Put on one zero, their energies agreed within 0.13 meV per atom in nine of ten, but about one magnetic run in fifty ended in another state."}, "notes": ["A learned potential took the relaxation's first steps, and DFT finished it. No distortion of lower symmetry was looked for, except any that an order of spins or orbitals brings, so the crystal may be unstable against one.", "The values with spin–orbit coupling rest on a further run, with no atom moved. All the others leave it out.", "The hull is built from a list of measured and predicted phases of these elements, in the same method. Most of those were relaxed by a learned potential and then loosely by DFT, which in a few left the potential's cell as it was.", "In our tests the cohesive energies of 22 transition metals missed by 0.4 eV per atom on average, and a compound carries its elements' errors in proportion.", "The states at the Fermi level are averaged over about 0.1 eV.", "A label such as Sn1 counts that element's sites, in the structure's order.", "The formation energy is relative to hcp Sc (ferromagnetic in r²SCAN, unlike the real metal; the moments lower it by about 40 meV per atom), fcc Ag and grey Sn.", "A real form can lie above another if it is made at high pressure or temperature. DFT can also misrank two forms, as r²SCAN puts rutile above anatase, and hcp Co above bcc.", "r²SCAN puts grey tin, the reference for Sn, about 0.1 eV per atom too far below white tin, the metal (against the real difference in Mehl et al., arXiv:2010.07168). So a metal's formation energy can be about 0.1 eV too high for each Sn atom, as our fit to measured intermetallics also finds, with a wide scatter. That changes its energy above the hull only where elemental Sn is a competing phase."], "values": {"formation_energy_eV_per_atom": -0.491, "energy_above_hull_meV_per_atom": 8, "cohesive_energy_eV_per_atom": 3.88, "band_gap_eV": 0.0, "states_at_fermi_level_per_eV_per_atom": 0.18, "unenhanced_sommerfeld_coefficient_mJ_per_K2_per_mol_of_atoms": 0.43, "density_g_per_cm3": 7.05, "volume_Å3_per_atom": 21.31, "magnetic_order": "none", "formation_energy_with_spin_orbit_eV_per_atom": -0.493, "band_gap_with_spin_orbit_eV": 0.0, "states_at_fermi_level_with_spin_orbit_per_eV_per_atom": 0.18, "dimensions_of_bonding": 3, "is_polar": false, "nearest_neighbours_Å": {"Ag–Sn": 2.74, "Sc–Sn": 3.03}, "neighbours": {"Sc": "5 Sn (4 at 3.03 and 1 at 3.09 Å), 6 Ag (2 at 3.15 and 4 at 3.45 Å) and 4 Sc at 3.68 Å", "Ag": "4 Sn (2 at 2.74 and 2 at 2.80 Å), 2 Ag at 3.07 Å and 6 Sc (2 at 3.15 and 4 at 3.45 Å)", "Sn1": "6 Ag at 2.80 Å and 3 Sc at 3.09 Å", "Sn2": "3 Ag at 2.74 Å and 6 Sc at 3.03 Å"}, "lowest_mixture_of_other_formulas": [{"formula": "ScSn", "space_group": "I4_1/amd", "share_of_atoms": 0.667, "formation_energy_eV_per_atom": -0.695, "structure_is_by_analogy": true}, {"formula": "Ag", "share_of_atoms": 0.333}], "energy_above_that_mixture_meV_per_atom": -28}, "measured": ["The calculation began from the structure of COD 4307155 (Sebastian et al., Inorganic Chemistry, 2007, doi:10.1021/ic061691o).", "Measured: volume 20.94 Å³/atom (293 K, diffraction)."], "structure": {"cell": {"a": 7.154, "c": 4.326}, "sites": [["Sc", "3f", 0.4314, 0, 0], ["Ag", "3g", 0.7523, 0, 0.5], ["Sn", "1a", 0, 0, 0], ["Sn", "2d", "1/3", "2/3", 0.5]], "relaxed_in": "r²SCAN", "before_relaxation": {"source": "a measured one from the Crystallography Open Database", "space_group": "Ima2", "cell": {"a": 8.699, "b": 12.252, "c": 7.081}, "sites": [["Sc", "4b", 0.25, 0.0016, 0], ["Sc", "4b", 0.25, 0.2294, 0.3306], ["Sc", "4b", 0.25, 0.7089, 0.8539], ["Ag", "4a", 0, 0, 0.3197], ["Ag", "8c", 0.0228, 0.621, 0.186], ["Sn", "4b", 0.25, 0.0219, 0.5636], ["Sn", "8c", 0.0031, 0.667, 0.5627]]}}, "notes_on_the_results": {"notes": ["The crystal's relaxation began in space group Ima2 with 18 atoms in the primitive cell, and ended within 0.03 Å of the higher symmetry of space group P-62m.", "The crystal lies 8 meV per atom above another structure of this formula, one built by analogy with a form of LuAgSn, in space group P6_3mc. That structure has a formation energy of −0.499 eV per atom and 21.5 Å³ per atom, and is listed with 6 atoms in its primitive cell. On its own mesh of k-points, that structure's gap is zero in r²SCAN.", "The relaxed crystal is itself among the listed phases, one from the Materials Project, and the Materials Project or the COD lists a sample in that entry's space group, which needn't be the relaxed crystal's.", "No lower state came from starting with parallel spins.", "It has no gap, as the valence and conduction bands overlap, by at least 0.47 eV.", "With spin–orbit coupling it has no gap, as the valence and conduction bands overlap by at least 0.49 eV. Without it there is none, as they overlap by at least 0.47 eV. The two overlaps come from different k-points, so a change in them needn't all be the coupling's."]}, "run_times": {"relaxation_and_ground_state": ["r²SCAN single point, 7 runs: from 10 s (9 atoms, 200 k-points, light settings) to 44 s (18 atoms, 32 k-points, spin-polarised) on 4 vCPUs (AMD EPYC), summing to 2.4 min.", "r²SCAN single point, 2 runs (18 atoms, 96 k-points, spin-polarised, light settings): 18 to 19 s each on 16 vCPUs (AMD EPYC).", "r²SCAN relaxation, 3 runs (18 atoms): from 23 s (128 k-points, 3 steps) to 37 s (128 k-points, 7 steps) on 16 vCPUs (AMD EPYC), summing to 85 s.", "r²SCAN relaxation (9 atoms, 243 k-points, 3 steps): 18 s on 4 vCPUs (AMD EPYC).", "r²SCAN single point with band energies, 2 runs (9 atoms, 324 k-points): 13 s (bands at 116 k-points) and 21 s (bands at 322 k-points) on 16 vCPUs (AMD EPYC).", "r²SCAN single point with band energies, 2 runs (9 atoms, 324 k-points): 12 s (bands at 8 k-points) and 16 s (bands at 25 k-points) on 4 vCPUs (AMD EPYC).", "r²SCAN single point with density of states (9 atoms, 112 k-points, 896-point k-mesh for the density of states): 14 s on 4 vCPUs (AMD EPYC).", "r²SCAN+SOC single point with density of states (9 atoms, 112 k-points, 896-point k-mesh for the density of states): 24 s on 16 vCPUs (AMD EPYC).", "r²SCAN+SOC single point with band energies (9 atoms, 112 k-points, bands at 11 k-points): 17 s on 16 vCPUs (AMD EPYC).", "Together these used 66 vCPU-minutes."]}}